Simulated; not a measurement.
{"formula": "Zr2PdPt5", "space_group": "Pbam", "property": "plasma frequency and Fermi velocity", "method": {"name": "r²SCAN", "program": "The DFT code and BoltzTraP2 26.3.1", "known_error": "In our tests on 28 metals, its plasma frequencies missed the measured ones by 13% in the median and were mostly too high, most of all in the magnets Fe and FeSn, at 1.7 and 2.6 times the measured."}, "notes": ["BoltzTraP2 interpolated the bands from 2448 irreducible k-points. The sums over the Fermi surface are at 300 K, without spin–orbit coupling. The plasma frequency is Drude's, unscreened. All electrons are taken to have one mean free path λ, which isn't calculated. Correlations that make electrons heavier are left out."], "values": {"plasma_frequency_eV": 2.38, "rms_fermi_velocity_1e5_m_per_s": 5.17, "resistivity_times_mean_free_path_1e-16_ohm_m2": 57.2, "lowest_plasma_frequency_eV": 2.36, "highest_plasma_frequency_eV": 2.42, "resistivity_times_mean_free_path_along_best_axis_1e-16_ohm_m2": 55.0, "resistivity_times_mean_free_path_along_worst_axis_1e-16_ohm_m2": 59.2}, "structure": {"cell": {"a": 5.677, "b": 11.359, "c": 4.023}, "sites": [["Zr", "4g", 0.2491, 0.375, 0], ["Pd", "2b", 0, 0, 0.5], ["Pt", "2d", 0, 0.5, 0.5], ["Pt", "4g", 0.2494, 0.1244, 0], ["Pt", "4h", 0.0002, 0.7498, 0.5]], "relaxed_in": "r²SCAN", "starting_structure": "a calculated one from the Alexandria database"}, "ground_state": {"method": "r²SCAN", "program": "dft", "energy_above_hull_meV_per_atom": 6, "magnetic_order": "none"}, "notes_on_the_results": {"notes": ["The plasma frequency is 2.42 eV along a, 2.38 along c and 2.36 along b, with a root mean square of 2.38. On their own k-mesh, these sums have 0.13 states per eV and atom at the Fermi level.", "The resistivity times λ is 55.0 × 10⁻¹⁶ Ω m² along a, 57.7 along b and 59.2 along c, with a harmonic mean of 57.2."]}, "run_times": {"this_property": ["r²SCAN single point with band energies, 13 runs (16 atoms, 180 k-points): from 13 s (bands at 150 k-points) to 93 s (bands at 612 k-points) on 16 vCPUs, summing to 9.3 min.", "BoltzTraP2, band interpolation and Boltzmann transport, 5 runs (16 atoms, 8 bands): from 6 s (64 irreducible k-points) to 40 s (2,448 irreducible k-points) on 4 vCPUs (AMD EPYC), summing to 80 s.", "Together these used 2.6 vCPU-hours."]}}